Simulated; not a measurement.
{"formula": "Ba4Au3Si20", "space_group": "Pm-3n", "property": "orbital make-up of the electronic states", "method": {"name": "r²SCAN, with Löwdin's projections of the states", "program": "our DFT code", "known_error": "In our tests on 61 crystals, our DFT code and VASP agreed within 0.05 eV on a centre and 1 point on a share nine times in ten, but another choice of orbitals often changes a share by 10 to 60% of itself, and typically moves a centre by 0.1 eV, or by 0.3 for an early metal's d and 0.7 for a metal's p."}, "notes": ["Our DFT code projects the states on free atoms' orbitals, made orthogonal by Löwdin's method, and our own script averages over energy, so counts and shares are approximate.", "A shell's centre is the mean energy of the middle 80% of its filled states, over all its element's atoms, and its marks are the means around their 10% and 90% points. Its count includes its share of the bonds, so a formally empty shell has one too.", "Energies are from the Fermi level, and states are counted down to −12 eV, or −17 for Ba 5p and Si 3p. A shell may have gaps between its marks, so its centre is a mean and needn't be a level. Weight in a distant band can pull a mark far out, and the centre too.", "Densities of states are of both spins, and are converged to about 5%, except beside narrow peaks and in dips. Those at the Fermi level are averaged over about 0.1 eV, so beside a steep edge they take in its tail.", "The rest of the states lies in shells that aren't named, such as most elements' outer s, or in no orbital, as between the atoms. Most metals' empty p shells aren't projected on, so their neighbours' counts and shares take in part of that weight.", "The empty d shell of Ba is projected on for the shares, and not for the counts.", "The d shell of Ba is wide enough to take in part of the neighbours' states, so its weight at the Fermi level can be too high.", "These states are calculated without spin–orbit coupling, which would split Au 5d and Ba 5p."], "values": {"filled_shells": {"Ba 5p": {"electrons_per_atom": 6.0, "centre_eV": -14.02, "lower_mark_eV": -14.2, "upper_mark_eV": -12.5}, "Au 5d": {"electrons_per_atom": 9.6, "centre_eV": -5.16, "lower_mark_eV": -6.4, "upper_mark_eV": -3.3}, "Si 3p": {"electrons_per_atom": 3.0, "centre_eV": -3.69, "lower_mark_eV": -8.5, "upper_mark_eV": -0.9}}, "states_at_the_fermi_level_per_eV_per_atom": 0.36, "mean_states_per_eV_per_atom_in_ranges_from_the_fermi_level": {"−1.5 to 0 eV": 0.37, "−0.3 to 0 eV": 0.25, "0 to 0.3 eV": 0.13, "0 to 1.5 eV": 0.24}, "shares_at_the_fermi_level_percent": {"Si 3p": 66, "Ba 5d": 11, "Au 5d": 6, "the rest": 16}, "states_at_the_fermi_level_per_eV_per_atom_of_its_element": {"Ba 5d": 0.28, "Au 5d": 0.2, "Si 3p": 0.32}}, "structure": {"cell": {"a": 10.456}, "sites": [["Ba", "2a", 0, 0, 0], ["Ba", "6c", 0.25, 0, 0.5], ["Au", "6d", 0.25, 0.5, 0], ["Si", "16i", 0.1837, 0.1837, 0.1837], ["Si", "24k", 0, 0.1172, 0.3049]], "relaxed_in": "r²SCAN", "starting_structure": "a calculated one from the Materials Project"}, "ground_state": {"method": "r²SCAN", "program": "our DFT code", "energy_above_hull_meV_per_atom": 0, "magnetic_order": "none"}, "notes_on_the_results": {"notes": ["Within 1.5 eV of the Fermi level the density of states, per eV and atom and averaged over about 0.1 eV, is highest (0.50) at −0.75 eV. Unaveraged, it is under 0.002, as in a gap or a very light band, from about +0.14 to +0.39 eV."]}, "run_times": {"this_property": ["Our DFT code, r²SCAN single point with density of states, 2 runs (54 atoms, 4×4×4 k-mesh, 7×7×7 k-mesh for the density of states): 99 s to 2.4 min each on 16 vCPUs (AMD EPYC).", "Of these, the runs added for the analysis of the shells (methods run: r²SCAN) used 26 vCPU-minutes.", "Of these, the runs added for the analysis of the Fermi level (methods run: r²SCAN) used 38 vCPU-minutes.", "A calculation may also rest on runs that weren't added for it."]}}